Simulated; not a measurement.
{"formula": "C12H10CuN2O6", "space_group": "Cc", "property": "surface energy and band edges", "of": {"face": "(1 1 1)", "terminations": ["O (out of HO), with O (out of CON) at 0.34 Å, H at 0.51 Å, C (out of C3H2) at 0.77 Å, O at 1.38 Å, C (out of CuC2H) at 2.18 Å, C (out of CH2O2) at 2.56 Å, CN (out of CON) at 2.96 Å, H at 3.19 Å, HO2 at 3.58 Å, CH at 3.84 Å, C3N (out of C4H2N) at 4.21 Å, 2 H at 4.57 Å, C at 4.69 Å, CH2 (out of CH3) at 4.93 Å and CuC4 at 5.36 Å beneath it as cut", "H (out of CH3), with CH2 (out of C4H2N) at 0.69 Å, O (out of CON) at 2.02 Å, H at 2.14 Å, H2O2 (out of CH2O2) at 2.34 Å, O at 2.57 Å, CuCH (out of CuC2H) at 2.82 Å, H at 3.01 Å, C2O at 3.11 Å, C at 3.43 Å, C2HON at 3.85 Å, C2H2 (out of C3H2) at 4.21 Å, O at 4.37 Å, CN (out of CON) at 4.56 Å, H (out of HO) at 5.00 Å and CuC4 at 5.35 Å beneath it as cut"]}, "method": {"name": "r²SCAN+rVV10 on a slab", "program": "dft"}, "notes": ["The cut isn't flat, but goes round some atoms.", "The cut breaks 1.0 Cu–O (2.30 Å) and 1.0 N–Cu (1.96 Å) bonds per nm², besides 2.0 H···O (1.67 to 1.90 Å) hydrogen bonds, for the two new faces together.", "The slab's two sides differ, so its energy and stress are their means, and any pair of numbers is in the order of the terminations.", "The slab is bare and stoichiometric. A learned potential (PET-OMat) chose its cut.", "The remaining notes are on the crystal's structure and ground state.", "r²SCAN binds monovalent Cu in oxides too weakly against divalent Cu and the metal, by about 0.1 eV for each Cu atom in our test against measurement. So it makes Cu₂O unstable against CuO and Cu, though the real one is stable.", "Without a U, the gap in r²SCAN+rVV10 of a compound with moments on an open d shell can be several times too narrow.", "r²SCAN+rVV10 can choose the wrong magnetic order, or give one to a crystal that really has none."], "caution": "Some of these results are doubtful; see the notes after them.", "structure": {"cell": {"a": 11.277, "b": 8.283, "c": 12.259, "beta": 94.66}, "sites": [["N", "4a", 0, 0.0162, 0], ["N", "4a", 0.0096, 0.0227, 0.3213], ["H", "4a", 0.0412, 0.318, 0.0558], ["H", "4a", 0.1274, 0.4147, 0.5437], ["H", "4a", 0.1358, 0.2092, 0.7311], ["H", "4a", 0.2088, 0.1743, 0.2424], ["H", "4a", 0.1924, 0.1522, 0.4954], ["H", "4a", 0.2198, 0.4844, 0.7182], ["H", "4a", 0.2397, 0.1197, 0.1237], ["H", "4a", 0.3372, 0.134, 0.4476], ["H", "4a", 0.3048, 0.2991, 0.5314], ["H", "4a", 0.3549, 0.1078, 0.9115], ["Cu", "4a", 0.0147, 0.0283, 0.1616], ["C", "4a", 0.0336, 0.0807, 0.9053], ["C", "4a", 0.0814, 0.3509, 0.9818], ["C", "4a", 0.0827, 0.2417, 0.895], ["C", "4a", 0.1304, 0.4964, 0.4752], ["C", "4a", 0.1309, 0.2927, 0.7988], ["C", "4a", 0.181, 0.4497, 0.3801], ["C", "4a", 0.1787, 0.4454, 0.7907], ["C", "4a", 0.2685, 0.2177, 0.4675], ["C", "4a", 0.3938, 0.2808, 0.0571], ["C", "4a", 0.4151, 0.2152, 0.789], ["C", "4a", 0.4507, 0.3698, 0.973], ["C", "4a", 0.4574, 0.3449, 0.8626], ["O", "4a", 0.1795, 0.1132, 0.178], ["O", "4a", 0.2359, 0.3053, 0.3689], ["O", "4a", 0.341, 0.1497, 0.0337], ["O", "4a", 0.3645, 0.0897, 0.8305], ["O", "4a", 0.3992, 0.3466, 0.151], ["O", "4a", 0.4266, 0.227, 0.6902]], "relaxed_in": "r²SCAN+rVV10", "starting_structure": "a measured one from the Crystallography Open Database", "slab": {"atoms": 186, "thickness_A": 17.2, "surface_cell": {"a": 7.0, "b": 14.51, "gamma": 101.5}}}, "values": {"mean_surface_energy_J_per_m2": null, "ionisation_energy_eV": null, "electron_affinity_eV": null}, "ground_state": {"method": "r²SCAN+rVV10", "program": "dft", "energy_above_hull_meV_per_atom": 211, "magnetic_order": "antiferromagnetic"}, "notes_on_the_results": {"notes": ["As cut, the slab seems to have an electric field inside, from a polar cut or from charge that passes between its sides, and it wasn't relaxed. Another termination of this face needn't have one. Such a field tilts a slab's levels, and makes its energy depend on its thickness. So its figures are unreliable, and none is given as a value.", "The remaining notes are on the crystal's structure and ground state.", "Its volume ends 5% smaller than in the measured structure from which it began. The calculation leaves out thermal and zero-point expansion."], "on_the_method": {"known_error": "None applies, since it gives no value."}}, "run_times": {"this_property": ["The learned potential PET-OMat, first guess at the structure, which DFT may not use (62 atoms): 24 s on 4 vCPUs (AMD EPYC).", "The learned potential PET-OMat, screening and relaxations of candidate slabs, 7 runs: from 9 s (at most 96 atoms) to 18 min (at most 200 atoms, 11 faces) on 16 vCPUs, summing to 37 min.", "r²SCAN+rVV10 single point, 24 runs (spin-polarised): from 25 s (62 atoms, 18 k-points) to 28 min (186 atoms, 35 k-points, cell with vacuum) on 16 vCPUs (AMD EPYC), summing to 2.7 h.", "r²SCAN+rVV10 relaxation in a fixed cell, 6 runs (spin-polarised, cell with vacuum): from 2.1 min (62 atoms, 9 k-points, 15 steps) to 33 min (186 atoms, 18 k-points, 21 steps) on 16 vCPUs (AMD EPYC), summing to 58 min.", "r²SCAN+rVV10 single point with band energies, 2 runs (spin-polarised): 30 s (62 atoms, 16 k-points, bands at 1 k-point) and 7.0 min (124 atoms, 64 k-points, bands at 20 k-points, cell with vacuum) on 16 vCPUs (AMD EPYC).", "HSE06 single point with band energies (62 atoms, 16 k-points, bands at 3 k-points, spin-polarised): 2.1 min on 16 vCPUs (AMD EPYC).", "HSE06 single point (62 atoms, 9 k-points, spin-polarised, cell with vacuum): 2.3 min on 16 vCPUs (AMD EPYC).", "Together these used 72 vCPU-hours.", "These runs were for 5 cuts of its faces together."]}}